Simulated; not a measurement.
{"formula": "ZnS", "space_group": "R3m", "property": "electric field gradients and quadrupole couplings", "method": {"name": "r²SCAN", "program": "dft", "known_error": "In our tests on 74 crystals, 83 quadrupole couplings of various elements lay typically 10% from the measured ones, and within 25% four times in five, though small ones can be far off."}, "notes": ["The gradients are for atoms at rest. Vzz is the tensor's principal value of largest size. A coupling is the size of eQVzz/h, for the isotope's tabulated quadrupole moment Q (Stone, IAEA, INDC(NDS)-0833, 2021). A site's number counts its element's sites in the structure's order.", "The remaining notes are on the crystal's structure and ground state.", "The gap in r²SCAN is typically 20 to 30% too narrow, by our tests."], "structure": {"cell": {"a": 3.81, "c": 168.079}, "sites": [["Zn", "3a", 0, 0, 0], ["Zn", "3a", 0, 0, 0.0371], ["Zn", "3a", 0, 0, 0.0926], ["Zn", "3a", 0, 0, 0.1297], ["Zn", "3a", 0, 0, 0.1852], ["Zn", "3a", 0, 0, 0.2408], ["Zn", "3a", 0, 0, 0.2963], ["Zn", "3a", 0, 0, 0.3519], ["Zn", "3a", 0, 0, 0.4074], ["Zn", "3a", 0, 0, 0.4815], ["Zn", "3a", 0, 0, 0.5371], ["Zn", "3a", 0, 0, 0.5926], ["Zn", "3a", 0, 0, 0.6482], ["Zn", "3a", 0, 0, 0.7223], ["Zn", "3a", 0, 0, 0.7778], ["Zn", "3a", 0, 0, 0.8334], ["Zn", "3a", 0, 0, 0.8889], ["Zn", "3a", 0, 0, 0.9445], ["S", "3a", 0, 0, 0.0139], ["S", "3a", 0, 0, 0.051], ["S", "3a", 0, 0, 0.1065], ["S", "3a", 0, 0, 0.1436], ["S", "3a", 0, 0, 0.1991], ["S", "3a", 0, 0, 0.2547], ["S", "3a", 0, 0, 0.3102], ["S", "3a", 0, 0, 0.3658], ["S", "3a", 0, 0, 0.4213], ["S", "3a", 0, 0, 0.4954], ["S", "3a", 0, 0, 0.551], ["S", "3a", 0, 0, 0.6065], ["S", "3a", 0, 0, 0.662], ["S", "3a", 0, 0, 0.7361], ["S", "3a", 0, 0, 0.7917], ["S", "3a", 0, 0, 0.8473], ["S", "3a", 0, 0, 0.9028], ["S", "3a", 0, 0, 0.9584]], "relaxed_in": "r²SCAN", "starting_structure": "a calculated one from the Materials Project"}, "values": {"sites": {"Zn1": {"Vzz_1e21_V_per_m2": 0.023, "asymmetry": 0.0, "Vzz_axis": "along c (towards a neighbouring S)", "isotope": "67Zn", "quadrupole_coupling_size_MHz": 0.068, "highest_NQR_line_MHz": 0.02}, "Zn2": {"Vzz_1e21_V_per_m2": 0.038, "asymmetry": 0.0, "Vzz_axis": "along c (towards a neighbouring S)", "isotope": "67Zn", "quadrupole_coupling_size_MHz": 0.113, "highest_NQR_line_MHz": 0.034}, "Zn3": {"Vzz_1e21_V_per_m2": 0.024, "asymmetry": 0.0, "Vzz_axis": "along c (towards a neighbouring S)", "isotope": "67Zn", "quadrupole_coupling_size_MHz": 0.071, "highest_NQR_line_MHz": 0.021}, "Zn4": {"Vzz_1e21_V_per_m2": 0.039, "asymmetry": 0.0, "Vzz_axis": "along c (towards a neighbouring S)", "isotope": "67Zn", "quadrupole_coupling_size_MHz": 0.115, "highest_NQR_line_MHz": 0.035}, "Zn5": {"Vzz_1e21_V_per_m2": 0.007, "asymmetry": 0.0, "Vzz_axis": "along c (towards a neighbouring S)", "isotope": "67Zn", "quadrupole_coupling_size_MHz": 0.02, "highest_NQR_line_MHz": 0.006}, "Zn6": {"Vzz_1e21_V_per_m2": 0.007, "asymmetry": 0.0, "Vzz_axis": "along c (towards a neighbouring S)", "isotope": "67Zn", "quadrupole_coupling_size_MHz": 0.022, "highest_NQR_line_MHz": 0.007}, "Zn7": {"Vzz_1e21_V_per_m2": 0.006, "asymmetry": 0.0, "Vzz_axis": "along c (towards a neighbouring S)", "isotope": "67Zn", "quadrupole_coupling_size_MHz": 0.017, "highest_NQR_line_MHz": 0.005}, "Zn8": {"Vzz_1e21_V_per_m2": -0.079, "asymmetry": 0.0, "Vzz_axis": "along c (towards a neighbouring S)", "isotope": "67Zn", "quadrupole_coupling_size_MHz": 0.234, "highest_NQR_line_MHz": 0.07}, "Zn9": {"Vzz_1e21_V_per_m2": 0.007, "asymmetry": 0.0, "Vzz_axis": "along c (towards a neighbouring S)", "isotope": "67Zn", "quadrupole_coupling_size_MHz": 0.02, "highest_NQR_line_MHz": 0.006}, "Zn10": {"Vzz_1e21_V_per_m2": 0.009, "asymmetry": 0.0, "Vzz_axis": "along c (towards a neighbouring S)", "isotope": "67Zn", "quadrupole_coupling_size_MHz": 0.026, "highest_NQR_line_MHz": 0.008}, "Zn11": {"Vzz_1e21_V_per_m2": 0.007, "asymmetry": 0.0, "Vzz_axis": "along c (towards a neighbouring S)", "isotope": "67Zn", "quadrupole_coupling_size_MHz": 0.022, "highest_NQR_line_MHz": 0.006}, "Zn12": {"Vzz_1e21_V_per_m2": 0.007, "asymmetry": 0.0, "Vzz_axis": "along c (towards a neighbouring S)", "isotope": "67Zn", "quadrupole_coupling_size_MHz": 0.022, "highest_NQR_line_MHz": 0.007}, "Zn13": {"Vzz_1e21_V_per_m2": 0.005, "asymmetry": 0.0, "Vzz_axis": "along c (towards a neighbouring S)", "isotope": "67Zn", "quadrupole_coupling_size_MHz": 0.015, "highest_NQR_line_MHz": 0.005}, "Zn14": {"Vzz_1e21_V_per_m2": 0.009, "asymmetry": 0.0, "Vzz_axis": "along c (towards a neighbouring S)", "isotope": "67Zn", "quadrupole_coupling_size_MHz": 0.026, "highest_NQR_line_MHz": 0.008}, "Zn15": {"Vzz_1e21_V_per_m2": -0.079, "asymmetry": 0.0, "Vzz_axis": "along c (towards a neighbouring S)", "isotope": "67Zn", "quadrupole_coupling_size_MHz": 0.232, "highest_NQR_line_MHz": 0.07}, "Zn16": {"Vzz_1e21_V_per_m2": 0.008, "asymmetry": 0.0, "Vzz_axis": "along c (towards a neighbouring S)", "isotope": "67Zn", "quadrupole_coupling_size_MHz": 0.022, "highest_NQR_line_MHz": 0.007}, "Zn17": {"Vzz_1e21_V_per_m2": 0.007, "asymmetry": 0.0, "Vzz_axis": "along c (towards a neighbouring S)", "isotope": "67Zn", "quadrupole_coupling_size_MHz": 0.022, "highest_NQR_line_MHz": 0.006}, "Zn18": {"Vzz_1e21_V_per_m2": 0.007, "asymmetry": 0.0, "Vzz_axis": "along c (towards a neighbouring S)", "isotope": "67Zn", "quadrupole_coupling_size_MHz": 0.019, "highest_NQR_line_MHz": 0.006}, "S1": {"Vzz_1e21_V_per_m2": 0.076, "asymmetry": 0.0, "isotope": "33S", "quadrupole_coupling_size_MHz": 0.128, "highest_NQR_line_MHz": 0.064}, "S2": {"Vzz_1e21_V_per_m2": 0.012, "asymmetry": 0.0, "isotope": "33S", "quadrupole_coupling_size_MHz": 0.02, "highest_NQR_line_MHz": 0.01}, "S3": {"Vzz_1e21_V_per_m2": 0.079, "asymmetry": 0.0, "isotope": "33S", "quadrupole_coupling_size_MHz": 0.133, "highest_NQR_line_MHz": 0.067}, "S4": {"Vzz_1e21_V_per_m2": 0.015, "asymmetry": 0.0, "isotope": "33S", "quadrupole_coupling_size_MHz": 0.024, "highest_NQR_line_MHz": 0.012}, "S5": {"Vzz_1e21_V_per_m2": 0.0}, "S6": {"Vzz_1e21_V_per_m2": 0.0}, "S7": {"Vzz_1e21_V_per_m2": 0.0}, "S8": {"Vzz_1e21_V_per_m2": 0.199, "asymmetry": 0.0, "isotope": "33S", "quadrupole_coupling_size_MHz": 0.334, "highest_NQR_line_MHz": 0.167}, "S9": {"Vzz_1e21_V_per_m2": 0.005, "asymmetry": 0.0, "isotope": "33S", "quadrupole_coupling_size_MHz": 0.0092, "highest_NQR_line_MHz": 0.0046}, "S10": {"Vzz_1e21_V_per_m2": 0.005, "asymmetry": 0.0, "isotope": "33S", "quadrupole_coupling_size_MHz": 0.0085, "highest_NQR_line_MHz": 0.0042}, "S11": {"Vzz_1e21_V_per_m2": 0.0}, "S12": {"Vzz_1e21_V_per_m2": 0.0}, "S13": {"Vzz_1e21_V_per_m2": 0.0}, "S14": {"Vzz_1e21_V_per_m2": 0.005, "asymmetry": 0.0, "isotope": "33S", "quadrupole_coupling_size_MHz": 0.0085, "highest_NQR_line_MHz": 0.0043}, "S15": {"Vzz_1e21_V_per_m2": 0.2, "asymmetry": 0.0, "isotope": "33S", "quadrupole_coupling_size_MHz": 0.339, "highest_NQR_line_MHz": 0.17}, "S16": {"Vzz_1e21_V_per_m2": 0.0}, "S17": {"Vzz_1e21_V_per_m2": 0.0}, "S18": {"Vzz_1e21_V_per_m2": 0.0}}}, "ground_state": {"method": "r²SCAN", "program": "dft", "energy_above_hull_meV_per_atom": 0, "magnetic_order": "none"}, "notes_on_the_results": {"notes": ["At S5, S6, S7, S11, S12, S13, S16, S17 and S18, Vzz is under 0.005 in size, and is counted as zero."]}, "run_times": {"this_property": ["r²SCAN single point with electric field gradients (36 atoms, 100 k-points): 21 s on 16 vCPUs (AMD EPYC)."]}}